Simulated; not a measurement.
{"formula": "Y(OH)3", "space_group": "P6_3/m", "property": "quasiparticle band gap", "method": {"name": "G₀W₀ from r²SCAN, without phonons or spin–orbit coupling, but for the values that name the coupling", "program": "dft", "known_error": "In our tests on 25 oxides such as SnO₂, CaO and LaAlO₃, G₀W₀ from r²SCAN missed 12 measured band gaps by 0.4 eV on average, either way, and lay 0.3 above 13 edges of absorption."}, "notes": ["For the gap with spin–orbit coupling, each band edge is moved as the coupling moves it in r²SCAN.", "Excitons absorb light below this gap: by some tens of meV in a covalent semiconductor, by up to several tenths of an eV in an oxide, and by 1 to 4 eV where molecular ions or separate groups, such as NO₂⁻ or VO₄³⁻, hold them.", "The DFT code gives the quasiparticle levels, and our own scripts extrapolate them in plane waves and k-points and interpolate them onto a denser mesh of k-points."], "caution": "Some of these results are doubtful; see the notes after them.", "structure": {"cell": {"a": 6.28, "c": 3.532}, "sites": [["Y", "2c", "1/3", "2/3", 0.25], ["O", "6h", 0.396, 0.0846, 0.25], ["H", "6h", 0.2767, 0.1381, 0.25]], "relaxed_in": "r²SCAN", "starting_structure": "a measured one from the Crystallography Open Database"}, "values": {"band_gap_eV": 6.72, "gap_type": "direct", "valence_top_at": "Γ", "conduction_bottom_at": "Γ", "least_direct_gap_eV": 6.72, "numerical_error_eV": 0.1, "quasiparticle_weight_at_valence_top": 0.79, "quasiparticle_weight_at_conduction_bottom": 0.86, "gap_between_the_same_states_in_r²SCAN_eV": 4.41, "gap_between_the_same_states_with_bare_exchange_eV": 14.0, "band_gap_with_spin_orbit_eV": 6.72, "least_direct_gap_with_spin_orbit_eV": 6.72}, "ground_state": {"method": "r²SCAN", "program": "dft", "energy_above_hull_meV_per_atom": 0, "band_gap_eV": 4.41, "magnetic_order": "none"}, "notes_on_the_results": {"notes": ["Those differ slightly, which adds to the error of any difference between the runs, and can by itself fail a check.", "On 96 k-points, with the screening and the empty bands cut off at 100 eV, G₀W₀'s gap is an unconverged 6.08 eV. Extrapolating the mesh, from 64 and 96 points, changes that by −0.01 eV. Extrapolating the basis, by runs with harder PAW files and cutoffs of up to 260 eV on a coarser mesh, and by a remainder that is fitted to higher cutoffs in small cells, changes it by +0.65 eV. The numerical error is about ±0.10 eV, mostly from the basis.", "Spin–orbit coupling changes r²SCAN's gap by under 0.02 eV.", "The remaining notes are on the crystal's structure and ground state.", "Learned potentials relaxed some other structures of this formula and put them higher, and DFT didn't calculate them, so one may still be lower."]}, "run_times": {"this_property": ["G₀W₀@r²SCAN quasiparticle energies with their ground state, 2 runs (14 atoms, 306 bands, 100 eV screening cutoff): 5 s (12 k-points) and 21 s (4×4×4 k-mesh) on 4 vCPUs (Intel Xeon).", "G₀W₀@r²SCAN quasiparticle energies with their ground state (14 atoms, 96 k-points, 306 bands, 100 eV screening cutoff): 10 s on 16 vCPUs (AMD EPYC).", "G₀W₀@r²SCAN quasiparticle energies with their ground state, 3 runs (14 atoms, 12 k-points): from 42 s (327 bands, 105 eV screening cutoff) to 13 min (1,180 bands, 260 eV screening cutoff) on 4 vCPUs (Intel Xeon), summing to 17 min.", "r²SCAN single point with band energies (14 atoms, 112 k-points, bands at 15 k-points): 7 s on 4 vCPUs (Intel Xeon).", "r²SCAN+SOC single point with band energies (14 atoms, 112 k-points, with a search for the band edges over many further k-points): 3 s on 16 vCPUs (AMD EPYC).", "Together these used 72 vCPU-minutes."]}}